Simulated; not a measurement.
{"formula": "MgTiCu4Zn2", "space_group": "P4/mmm", "property": "orbital make-up of the electronic states", "method": {"name": "r²SCAN, with Löwdin's projections of the states", "program": "our DFT code", "known_error": "In our tests on 61 crystals, our DFT code and VASP agreed within 0.05 eV on a centre and 1 point on a share nine times in ten, but another choice of orbitals often changes a share by 10 to 60% of itself, and typically moves a centre by 0.1 eV, or by 0.3 for an early metal's d and 0.7 for a metal's p."}, "notes": ["Our DFT code projects the states on free atoms' orbitals, made orthogonal by Löwdin's method, and our own script averages over energy, so counts and shares are approximate.", "A shell's centre is the mean energy of the middle 80% of its filled states, over all its element's atoms, and its marks are the means around their 10% and 90% points. Its count includes its share of the bonds, so a formally empty shell has one too.", "In our tests against measurement (in arXiv:1505.05245 and arXiv:2007.11150), r²SCAN put the d states of Zn and Cd 1.6 to 3.2 eV too high.", "Energies are from the Fermi level, and states are counted down to −12 eV, or −17 for Ti 3d and Zn 3d. A shell may have gaps between its marks, so its centre is a mean and needn't be a level. Weight in a distant band can pull a mark far out, and the centre too.", "Densities of states are of both spins, and are converged to about 5%, except beside narrow peaks and in dips. Those at the Fermi level are averaged over about 0.1 eV, so beside a steep edge they take in its tail.", "The rest of the states lies in shells that aren't named, such as most elements' outer s, or in no orbital, as between the atoms. Most metals' empty p shells aren't projected on, so their neighbours' counts and shares take in part of that weight."], "values": {"filled_shells": {"Ti 3d": {"electrons_per_atom": 3.2, "centre_eV": -1.9, "lower_mark_eV": -4.9, "upper_mark_eV": -0.2}, "Cu 3d": {"electrons_per_atom": 9.8, "centre_eV": -3.4, "lower_mark_eV": -4.3, "upper_mark_eV": -2.6}, "Zn 3d": {"electrons_per_atom": 10.0, "centre_eV": -7.38, "lower_mark_eV": -7.6, "upper_mark_eV": -7.0}}, "states_at_the_fermi_level_per_eV_per_atom": 0.42, "mean_states_per_eV_per_atom_in_ranges_from_the_fermi_level": {"−1.5 to 0 eV": 0.45, "−0.3 to 0 eV": 0.41, "0 to 0.3 eV": 0.41, "0 to 1.5 eV": 0.41}, "shares_at_the_fermi_level_percent": {"Ti 3d": 51, "Cu 3d": 13, "Zn 3d": 1, "the rest": 36}, "states_at_the_fermi_level_per_eV_per_atom_of_its_element": {"Ti 3d": 1.69, "Cu 3d": 0.11, "Zn 3d": 0.009}}, "structure": {"cell": {"a": 4.243, "c": 5.937}, "sites": [["Mg", "1a", 0, 0, 0], ["Ti", "1d", 0.5, 0.5, 0.5], ["Cu", "4i", 0, 0.5, 0.2596], ["Zn", "1b", 0, 0, 0.5], ["Zn", "1c", 0.5, 0.5, 0]], "relaxed_in": "r²SCAN", "starting_structure": "a calculated one from the Open Quantum Materials Database"}, "ground_state": {"method": "r²SCAN", "program": "our DFT code", "energy_above_hull_meV_per_atom": 55, "magnetic_order": "none"}, "notes_on_the_results": {"notes": ["Within 1.5 eV of the Fermi level the density of states, per eV and atom and averaged over about 0.1 eV, is highest (0.90) at +1.45 eV. Within 1.5 eV of the Fermi level it is lowest (0.27) at +0.75 eV."]}, "run_times": {"this_property": ["Our DFT code, r²SCAN single point with density of states (8 atoms, 486 k-points, 2,816-point k-mesh for the density of states): 15 s on 16 vCPUs (AMD EPYC)."]}}